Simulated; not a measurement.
{"formula": "RbLaCdSe3", "space_group": "Cmcm", "property": "relaxed structure and formation energy", "method": {"name": "r²SCAN+rVV10", "program": "dft"}, "notes": ["A learned potential took the relaxation's first steps, and DFT finished it. No distortion of lower symmetry was looked for, except any that an order of spins or orbitals brings, so the crystal may be unstable against one.", "The hull is built from a list of measured and predicted phases of these elements, in the same method. Most of those were relaxed by a learned potential and then loosely by DFT, which in a few left the potential's cell as it was.", "A label such as Se1 counts that element's sites, in the structure's order.", "The formation energy is relative to bcc Rb, double hcp La, hcp Cd and trigonal Se.", "Our list of phases has no other structure of this formula, so none was compared.", "The gap in r²SCAN+rVV10 is typically 20 to 30% too narrow, by our tests."], "structure": {"cell": {"a": 4.414, "b": 14.943, "c": 11.518}, "sites": [["Rb", "4c", 0, 0.2546, 0.25], ["La", "4a", 0, 0, 0], ["Cd", "4c", 0, 0.5381, 0.25], ["Se", "4c", 0, 0.9323, 0.25], ["Se", "8f", 0, 0.3694, 0.5583]], "relaxed_in": "r²SCAN+rVV10", "before_relaxation": {"source": "a calculated one from the Alexandria database", "space_group": "Cmcm", "cell": {"a": 4.455, "b": 15.569, "c": 11.64}, "sites": [["Rb", "4c", 0, 0.2527, 0.25], ["La", "4a", 0, 0, 0], ["Cd", "4c", 0, 0.5346, 0.25], ["Se", "4c", 0, 0.932, 0.25], ["Se", "8f", 0, 0.3752, 0.5587]]}}, "values": {"formation_energy_eV_per_atom": -1.622, "energy_above_hull_meV_per_atom": 11, "cohesive_energy_eV_per_atom": 4.04, "band_gap_eV": 2.48, "gap_is_direct": true, "least_direct_gap_eV": 2.48, "density_g_per_cm3": 5.02, "volume_Å3_per_atom": 31.65, "magnetic_order": "none", "dimensions_of_bonding": 3, "is_polar": false, "nearest_neighbours_Å": {"Cd–Se": 2.6, "La–Se": 3.02, "Rb–Se": 3.45}, "neighbours": {"Rb": "8 Se (2 at 3.45, 4 at 3.63 and 2 at 3.94 Å) and 2 Cd at 3.92 Å", "La": "6 Se (4 at 3.02 and 2 at 3.05 Å) [LaSe₆ octahedron, angles 86 to 94°]", "Cd": "4 Se (2 at 2.60 and 2 at 2.71 Å) [CdSe₄ tetrahedron, angles 108 to 116°]", "Se1": "2 Cd at 2.71 Å (109° apart), 2 La at 3.05 Å and 2 Rb at 3.45 Å", "Se2": "1 Cd at 2.60 Å, 2 La at 3.02 Å and 3 Rb (2 at 3.63 and 1 at 3.94 Å)"}, "shortest_distances_of_other_pairs_Å": {"La–Cd": 3.67}, "lowest_mixture_of_other_formulas": [{"formula": "RbLaSe2", "space_group": "R-3m", "share_of_atoms": 0.667, "formation_energy_eV_per_atom": -2.088, "structure_is_from": "the Materials Project"}, {"formula": "CdSe", "space_group": "P6_3mc", "share_of_atoms": 0.333, "formation_energy_eV_per_atom": -0.726, "structure_is_from": "the Materials Project"}], "energy_above_that_mixture_meV_per_atom": 11}, "notes_on_the_results": {"notes": ["Through its 6 Se, La shares edges with 2 La and 4 Cd, and corners with 2 La (La–Se–La 141°). Through its 4 Se, Cd shares edges with 4 La, and corners with 2 Cd (Cd–Se–Cd 109°). That count leaves out Rb.", "No moments survive from a start with parallel spins.", "The band gap is direct, at Γ."], "on_the_method": {"known_error": "On compounds with a large volume per atom in our tests, it missed measured formation enthalpies by 0.06 eV per atom and volumes by 1.7% on average. Its competing phases and elements may have used any of our builds. Put on one zero, their energies agreed within 0.13 meV per atom in nine of ten, but about one magnetic run in fifty ended in another state."}}, "run_times": {"relaxation_and_ground_state": ["The learned potential PET-MAD, first guess at the structure, which DFT may not use (12 atoms): 11 s on 4 vCPUs (AMD EPYC).", "r²SCAN+rVV10 single point, 2 runs (12 atoms): 16 s (120 k-points) and 30 s (24 k-points, spin-polarised) on 4 vCPUs (Intel Xeon).", "r²SCAN+rVV10 relaxation (12 atoms, 24 k-points, 6 steps): 21 s on 4 vCPUs (Intel Xeon).", "r²SCAN+rVV10 single point with band energies (12 atoms, 24 k-points, bands at 56 k-points): 13 s on 16 vCPUs (Intel Xeon).", "r²SCAN+rVV10 single point with band energies (12 atoms, 24 k-points, bands at 4 k-points): 8 s on 4 vCPUs (AMD EPYC).", "Together these used 9.2 vCPU-minutes."]}}